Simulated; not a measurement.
{"formula": "Ca(BH4)2", "space_group": "P4_2/m", "property": "band gap under pressure", "method": {"name": "r²SCAN, from cells of slightly less and more volume with the shape and atoms relaxed, at 0 K", "program": "dft", "known_error": "In our tests of r²SCAN on nine mostly stiff crystals without moments, the gap's dE/d ln V was on average 1.0 eV from the measured one and its dE/dP 7 meV per GPa, though a soft crystal's error per GPa can be many times that."}, "notes": ["The remaining notes are on the crystal's structure and ground state.", "The gap in r²SCAN is typically 20 to 30% too narrow, by our tests."], "caution": "Some of these results are doubtful; see the notes after them.", "values": {"gap_slope_with_pressure_meV_per_GPa": null, "gap_slope_with_log_volume_eV": null, "least_direct_gap_slope_with_log_volume_eV": -0.08, "hydrostatic_bulk_modulus_GPa": 19.2}, "structure": {"cell": {"a": 6.686, "c": 4.373}, "sites": [["Ca", "2c", 0, 0.5, 0], ["B", "4j", 0.2794, 0.1844, 0], ["H", "4j", 0.0983, 0.1736, 0], ["H", "4j", 0.3336, 0.011, 0], ["H", "8k", 0.2731, 0.6596, 0.2742]], "relaxed_in": "r²SCAN", "starting_structure": "a calculated one from the Materials Project"}, "ground_state": {"method": "r²SCAN", "program": "dft", "energy_above_hull_meV_per_atom": 9, "band_gap_eV": 5.68, "magnetic_order": "none"}, "notes_on_the_results": {"notes": ["With 2% less and more volume (steps of 0.02 in ln V), and the shape and atoms relaxed, the pressure changes by +0.41 and −0.36 GPa, which is a bulk modulus of 19.2 GPa. Each 1% of volume changes a by 0.42% and c by 0.16%.", "The r²SCAN gap changes by +10 meV when squeezed and by −27 meV when stretched. Those make no single slope, as the bottom of the conduction bands moves to another k-point when squeezed. The squeezed side alone gives a dE/d ln V of −0.50 eV and the stretched side −1.37, and neither counts as a result.", "The least direct gap changes by +3 meV when squeezed and by 0 meV when stretched, so its dE/d ln V is −0.08 eV and its dE/dP is 3.9 meV per GPa. The two sides differ, so that slope is rough.", "A slope of under 1 eV in the volume is within the method's error, so even its sign is unsure.", "The remaining notes are on the crystal's structure and ground state.", "The crystal lies 9 meV per atom above another structure of this formula, one from the Materials Project in space group Fddd."]}, "run_times": {"this_property": ["r²SCAN relaxation in a fixed cell, 7 runs (22 atoms, 192 k-points): from 4 s (2 steps) to 12 s (3 steps) on 16 vCPUs, summing to 54 s.", "r²SCAN single point with band energies, 3 runs (22 atoms, 48 k-points, bands at 38 k-points): 20 s each on 4 vCPUs (Intel Xeon), summing to 60 s.", "Together these used 18 vCPU-minutes."]}}